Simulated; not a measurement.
{"formula": "Ho3In5", "space_group": "Cmcm", "property": "plasma frequency and Fermi velocity", "method": {"name": "r²SCAN", "program": "Our DFT code and BoltzTraP2 26.3.1", "known_error": "In our tests on 28 metals, its plasma frequencies missed the measured ones by 13% in the median and were mostly too high, most of all in the magnets Fe and FeSn, at 1.7 and 2.6 times the measured."}, "notes": ["BoltzTraP2 interpolated the bands from 1690 irreducible k-points. The sums over the Fermi surface are at 300 K, without spin–orbit coupling. The plasma frequency is Drude's, unscreened. All electrons are taken to have one mean free path λ, which isn't calculated. Correlations that make electrons heavier are left out.", "The remaining notes are on the crystal's structure and ground state.", "Ho is calculated as trivalent, with its 4f electrons held in the core, so their moment and levels are left out. Its PAW file is pslibrary's, regenerated with an added f projector that was set by agreement with VASP."], "values": {"plasma_frequency_eV": 3.3, "rms_fermi_velocity_1e5_m_per_s": 4.9, "resistivity_times_mean_free_path_1e-16_ohm_m2": 23.7, "lowest_plasma_frequency_eV": 2.84, "highest_plasma_frequency_eV": 3.56, "resistivity_times_mean_free_path_along_best_axis_1e-16_ohm_m2": 20.8, "resistivity_times_mean_free_path_along_worst_axis_1e-16_ohm_m2": 30.0}, "structure": {"cell": {"a": 9.796, "b": 7.993, "c": 10.313}, "sites": [["Ho", "4c", 0, 0.122, 0.25], ["Ho", "8e", 0.2964, 0, 0], ["In", "4c", 0, 0.507, 0.25], ["In", "8f", 0, 0.1918, 0.545], ["In", "8g", 0.217, 0.792, 0.25]], "relaxed_in": "r²SCAN", "starting_structure": "a calculated one from the Materials Project"}, "ground_state": {"method": "r²SCAN", "program": "our DFT code", "energy_above_hull_meV_per_atom": 0, "magnetic_order_without_4f_moments": "none"}, "notes_on_the_results": {"notes": ["The plasma frequency is 3.56 eV along a, 3.44 along c and 2.84 along b, with a root mean square of 3.30. On their own k-mesh, these sums have 0.44 states per eV and atom at the Fermi level.", "The resistivity times λ is 20.8 × 10⁻¹⁶ Ω m² along a, 22.1 along c and 30.0 along b, with a harmonic mean of 23.7."]}, "run_times": {"this_property": ["Our DFT code, r²SCAN single point with band energies, 9 runs (16 atoms, 144 k-points): from 16 s (bands at 42 k-points) to 2.5 min (bands at 1,690 k-points) on 16 vCPUs (AMD EPYC), summing to 8.8 min.", "BoltzTraP2, band interpolation and Boltzmann transport, 5 runs (16 atoms): from 3 s (9 bands, 42 irreducible k-points) to 16 s (9 bands, 1,690 irreducible k-points) on 4 vCPUs (Intel Xeon), summing to 37 s.", "Together these used 2.4 vCPU-hours."]}}